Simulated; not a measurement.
{"formula": "Y3Cu4Al7", "space_group": "C2/m", "property": "optical response and colour of a metal", "method": {"name": "r²SCAN", "program": "dft", "known_error": "In our tests on 21 metals, its reflectance near 633 nm missed the measured one by 4 percentage points in the median, but by 19 to 28 in copper, TiN and AuAl₂, and in an earlier test by 38 in VN."}, "notes": ["The spectrum is that of independent particles, without local fields or spin–orbit coupling. The free electrons' damping isn't calculated, but taken as 0.1 eV. The transitions between bands are smeared by 0.1 eV, and their lifetimes, which would smooth peaks and dips, are left out.", "A reflectance is a flat surface's at normal incidence, and the colour is that of its mirror reflection in daylight. They and ε are means over polarisations. The film is free-standing and has that mean ε, and the sunlight is AM1.5G. The sphere is far smaller than the wavelength, and a value for a range is a mean over photon energy. The dip is the lowest clear local minimum from 390 to 750 nm, and its place is only rough.", "r²SCAN puts the filled d bands of Cu too high, so any transitions from them begin too low, in a true metal by some tenths of an eV.", "The lowest plasmon is taken as the first energy at which ε₁ rises through zero with an ε₂ under 2, or under 5 if that zero is sharp. The strongest peak of energy loss can lie far higher. Over 8 eV ε₁ often grazes zero, so the plasmon can be many eV wide, and another zero could have counted. Its energy hasn't been tested against measurement."], "structure": {"cell": {"a": 15.576, "b": 4.194, "c": 9.581, "beta": 128.16}, "sites": [["Y", "2a", 0, 0, 0], ["Y", "4i", 0.305, 0, 0.3116], ["Cu", "4i", 0.3424, 0, 0.7044], ["Cu", "4i", 0.4966, 0, 0.2953], ["Al", "2c", 0, 0, 0.5], ["Al", "4i", 0.1328, 0, 0.8541], ["Al", "4i", 0.138, 0, 0.4098], ["Al", "4i", 0.3432, 0, 0.9647]], "relaxed_in": "r²SCAN", "starting_structure": "a guess, made by putting other elements into another crystal's structure, and relaxing or resizing it with learned potentials"}, "values": {"unscreened_plasma_energy_of_free_electrons_eV": 3.51, "least_unscreened_plasma_energy_over_polarisations_eV": 3.17, "polarisation_of_plasmon_and_onset": "in the direction in which the crystal conducts best", "lowest_plasmon_eV": 14.6, "interband_onset_eV": null, "reflectance_percent": {"450 nm": 48, "550 nm": 55, "633 nm": 59, "650 nm": 60}, "permittivity_at_633_nm": {"ε1": -4.9, "ε2": 20}, "dip_in_reflectance": {"wavelength_nm": 440, "reflectance_percent": 48}, "interband_ε2": {"0.5 eV": 68, "0.75 eV": 48, "1 eV": 43, "1.25 eV": 34, "1.5 eV": 29, "2 eV": 19, "3 eV": 15, "5 eV": 7.6}, "plasmonic_quality_−ε1/ε2_at_633_nm": 0.24, "colour_CIELAB": {"L*": 79, "a*": 1, "b*": 7, "C*": 7}, "sunlight_absorbed_by_an_opaque_piece_percent": 40, "daylight_through_a_10_nm_film_percent": 26, "width_of_hyperbolic_range_eV": 0.0, "absorption_of_a_small_sphere_in_water_um2_per_um3": {"400 to 700 nm": 16, "700 to 1350 nm": 4.6}, "mean_interband_ε2_from_800_to_2500_nm": 42}, "ground_state": {"method": "r²SCAN", "program": "dft", "energy_above_hull_meV_per_atom": 73, "magnetic_order": "none"}, "notes_on_the_results": {"notes": ["The free electrons' plasma energy is 3.51 eV (4.0 along b, 3.3 at 13° from c and 3.2 at 25° from a). The plasmon is given for light polarised in the direction in which the crystal conducts best. That polarisation's ε₁ first rises through zero at 2.55 eV, but with an ε₂ of 15 that is too damped to count as a plasmon. The lowest zero that is sharp, or has little loss, is the plasmon at 14.60 eV.", "For light polarised in the direction in which the crystal conducts best, the ε₂ of the transitions between bands is already over 1 at 0.3 eV, the lowest energy that is looked at, so no onset is given. A clear window, in which it stays under 1 just above the plasmon, is looked for only where the plasmon lies under 5 eV.", "At 633 nm, depending on the polarisation, the reflectance runs from 57 to 62%, a contrast of 5 points.", "The absorption of a small sphere of it in water has no strong, clear peak between 0.5 and 5 eV, but rises to 70 μm² per μm³ by 5 eV. The sphere's plasmon needs ε₁ near −3.5 and a small ε₂.", "From 0.49 eV to 1.76 eV, ε₁ is negative for one polarisation and positive for another, and that is the widest of several such stretches. But to count as hyperbolic it has to be larger in size than ε₂ in both, and no such range is 0.05 eV wide. Within that stretch it comes nearest at 0.68 eV, where ε is −25 + 51i along b and 16 + 53i at 51° from a."]}, "run_times": {"this_property": ["r²SCAN single point with independent-particle optics (14 atoms, 288 k-points, 154 bands, k·p interpolation between the k-points): 57 s on 16 vCPUs (AMD EPYC)."]}}